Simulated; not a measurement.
{"formula": "YAgSn", "space_group": "P6_3mc", "property": "pair of antisites", "of": {"defect": "Ag and Sn on each other's sites", "charge": 0}, "method": {"name": "r²SCAN supercell, relaxed in a fixed cell", "program": "dft", "known_error": "It wasn't checked against measurement; in our tests larger cells changed it by up to 0.52 eV, and may change it by more where the two atoms aren't neighbours or leave their sites."}, "notes": ["Two nearby atoms of unlike elements, from among Ag, Sn and Y, were exchanged in a supercell of 48 atoms that repeats every 9.4 Å, and all atoms were relaxed in the fixed cell.", "The values leave out spin–orbit coupling."], "caution": "The crystal's structure or ground state is in some doubt; see the notes after the results.", "values": {"energy_to_exchange_two_nearby_atoms_eV": 1.88}, "structure": {"cell": {"a": 4.705, "c": 7.447}, "sites": [["Y", "2a", 0, 0, 0], ["Ag", "2b", "1/3", "2/3", 0.1854], ["Sn", "2b", "1/3", "2/3", 0.7806]], "relaxed_in": "r²SCAN", "starting_structure": "a calculated one from the Materials Project"}, "ground_state": {"method": "r²SCAN", "program": "dft", "energy_above_hull_meV_per_atom": 0, "magnetic_order": "none"}, "notes_on_the_results": {"notes": ["The cheapest pair that stays exchanged is Ag–Sn (2.81 Å), whose exchange takes 1.88 eV.", "The mean distance to the atoms that were nearest to each site goes from 2.94 to 3.08 Å with Sn on Ag's site (3 Y, 3 Sn and 1 Ag, which end at 2.69 to 3.35 Å) and from 2.86 to 2.80 Å with Ag on Sn's site (1 Sn and 3 Ag, which end at 2.69 to 2.97 Å). Those atoms are each site's nearest before the swap, and needn't be so afterwards.", "A learned potential (PET-OMat) gave DFT its first guesses, and found no other low minimum by pushing the atoms around this pair, leaving aside any in which it goes back. Also relaxed: Ag–Sn (3.01 Å), 0.36 eV higher; Ag–Y (3.59 Å) from a pushed guess, 0.88 eV higher; Ag–Y (3.59 Å) from its first guess, 0.98 eV higher. Part of that comparison is only on the relaxation's coarser k-points. Ag–Y (3.05 Å) doesn't count, since on relaxing one of the two atoms goes back to its own site. Further pairs were relaxed only with that potential, which puts Sn–Y (3.43 Å) and Sn–Y (3.17 Å) higher, though it can misrank them.", "The remaining notes are on the crystal's structure and ground state.", "Learned potentials relaxed some other structures of this formula and put them higher, and DFT didn't calculate them, so one may still be lower."]}, "run_times": {"this_property": ["The learned potential PET-OMat, relaxations of a supercell with an antisite pair, 2 runs (48 atoms): 32 s (5 defect positions) and 37 s (1 defect position) on 16 vCPUs (AMD EPYC).", "r²SCAN relaxation in a fixed cell, 7 runs (48 atoms, 18 k-points): from 33 s (5 steps) to 80 s (17 steps) on 16 vCPUs (AMD EPYC), summing to 6.5 min.", "r²SCAN single point, 13 runs (48 atoms): from 73 s (18 k-points, spin-polarised) to 3.1 min (144 k-points) on 16 vCPUs (AMD EPYC), summing to 26 min.", "r²SCAN single point, 2 runs (6 atoms): 4 s (144 k-points) and 9 s (1,152 k-points) on 4 vCPUs (AMD EPYC).", "Together these used 8.9 vCPU-hours.", "Its runs, timed or not, include those on the perfect crystal."]}}